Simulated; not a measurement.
{"formula": "BaCu2SiSe3S", "space_group": "P1", "property": "relaxed structure and formation energy", "method": {"name": "r²SCAN+rVV10", "program": "dft", "known_error": "On compounds with a large volume per atom in our tests, it missed measured formation enthalpies by 0.06 eV per atom and volumes by 1.7% on average. Its competing phases and elements may have used any of our builds. Put on one zero, their energies agreed within 0.13 meV per atom in nine of ten, but about one magnetic run in fifty ended in another state."}, "notes": ["The hull is built from a list of measured and predicted phases of these elements, in the same method. Most of those were relaxed by a learned potential and then loosely by DFT, which in a few left the potential's cell as it was.", "In our tests the cohesive energies of 22 transition metals missed by 0.4 eV per atom on average, and a compound carries its elements' errors in proportion.", "A label such as Cu1 counts that element's sites, in the structure's order.", "Our list of phases has no other structure of this formula, so none was compared.", "r²SCAN+rVV10 puts Cu's and Ag's filled d levels too high, so such a compound's gap is typically 0.6 to 1.1 eV too narrow, and can close."], "caution": "Some of these results are doubtful; see the notes after them.", "structure": {"cell": {"a": 6.351, "b": 6.191, "c": 6.464, "alpha": 78.85, "beta": 61.42, "gamma": 59.36}, "sites": [["Ba", "1a", 0, 0, 0], ["Cu", "1a", 0.4793, 0.2939, 0.5899], ["Cu", "1a", 0.3563, 0.7607, 0.3966], ["Si", "1a", -0.0136, 0.5081, 0.516], ["Se", "1a", 0.3698, 0.4806, 0.1876], ["Se", "1a", 0.5993, 0.852, 0.513], ["Se", "1a", 0.9336, 0.1719, 0.5038], ["S", "1a", 0.0267, 0.5196, 0.8213]], "relaxed_in": "r²SCAN+rVV10", "before_relaxation": {"source": "a calculated one from the Open Quantum Materials Database", "space_group": "P1", "cell": {"a": 6.435, "b": 6.438, "c": 6.449, "alpha": 80.83, "beta": 60.85, "gamma": 60.66}, "sites": [["Ba", "1a", 0, 0, 0], ["Cu", "1a", 0.4863, 0.3466, 0.6651], ["Cu", "1a", 0.5007, 0.6639, 0.3498], ["Si", "1a", 0.0033, 0.5044, 0.5133], ["Se", "1a", 0.3788, 0.4879, 0.1703], ["Se", "1a", 0.6237, 0.8431, 0.5246], ["Se", "1a", 0.9583, 0.1733, 0.4944], ["S", "1a", 0.041, 0.5092, 0.8262]]}}, "values": {"formation_energy_eV_per_atom": -0.926, "energy_above_hull_meV_per_atom": 51, "cohesive_energy_eV_per_atom": 4.24, "band_gap_eV": 1.37, "gap_is_direct": true, "least_direct_gap_eV": 1.37, "density_g_per_cm3": 4.87, "volume_Å3_per_atom": 23.95, "magnetic_order": "none", "dimensions_of_bonding": 3, "is_polar": true, "nearest_neighbours_Å": {"Si–S": 2.13, "Cu–S": 2.25, "Si–Se": 2.29, "Cu–Se": 2.33, "Ba–S": 3.26}, "neighbours": {"Ba": "2 S at 3.26 and 3.29 Å and 6 Se at 3.29 to 3.39 Å", "Cu1": "1 S at 2.25 Å, 3 Se (1 at 2.37, 1 at 2.52 and 1 at 2.89 Å) and 1 Cu at 2.79 Å [CuSSe₃, with angles of 88 to 149°]", "Cu2": "3 Se (1 at 2.33, 1 at 2.34 and 1 at 2.47 Å) and 1 Cu at 2.79 Å [CuSe₃, flat, with angles of 100, 113 and 147°]", "Si": "1 S at 2.13 Å and 3 Se (2 at 2.29 and 1 at 2.30 Å) [SiSSe₃ tetrahedron, angles 104 to 112°]", "Se1": "1 Si at 2.29 Å, 2 Cu at 2.34 and 2.89 Å and 2 Ba at 3.29 and 3.31 Å", "Se2 and Se3": "1 Si at 2.29 to 2.30 Å, 2 Cu at 2.33 to 2.52 Å and 2 Ba at 3.33 to 3.39 Å", "S": "1 Si at 2.13 Å, 1 Cu at 2.25 Å (Si–S–Cu 85°) and 2 Ba at 3.26 and 3.29 Å"}, "shortest_distances_of_other_pairs_Å": {"Cu–Si": 2.96, "Ba–Cu": 3.59, "Ba–Si": 3.98}, "lowest_mixture_of_other_formulas": [{"formula": "Cu3SiSe4", "space_group": "I-42m", "share_of_atoms": 0.5, "formation_energy_eV_per_atom": -0.348, "structure_is_from": "OQMD"}, {"formula": "Ba2SiSe2S2", "space_group": "P2_1/m", "share_of_atoms": 0.438, "formation_energy_eV_per_atom": -1.835, "structure_is_from": "OQMD"}, {"formula": "Cu", "share_of_atoms": 0.062}], "energy_above_that_mixture_meV_per_atom": 51}, "notes_on_the_results": {"notes": ["DFT reaches this structure both by itself and after a learned potential has taken the relaxation's first steps. No distortion of lower symmetry was looked for, except any that an order of spins or orbitals brings, so the crystal may be unstable against one.", "The crystal's relaxation moved far from the starting structure.", "Through its 6 Se and 2 S, Ba shares a face with 1 Cu, edges with 3 Cu and 2 Si, and corners with 8 Ba, 5 Cu and 4 Si. Through its 3 Se and 1 S, Cu1 shares a face with 1 Ba, edges with 1 Ba and 1 Si, and corners with 3 Ba, 3 Cu (Cu–Se–Cu 63 to 133°) and 2 Si. Through its 3 Se, Cu2 shares edges with 2 Ba, and corners with 2 Ba, 3 Cu (Cu–Se–Cu 63 to 133°) and 3 Si. Through its 3 Se and 1 S, Si shares edges with 2 Ba and 1 Cu, and corners with 4 Ba and 5 Cu.", "The formation energy is relative to bcc Ba, fcc Cu, diamond Si, trigonal Se and orthorhombic S₈.", "No moments survive from a start with parallel spins.", "The band gap is direct, at the zone-boundary point k = (0, 0.5, −0.5). Here k is in the reciprocal axes of the conventional cell."]}, "run_times": {"relaxation_and_ground_state": ["The learned potential PET-MAD, first guess at the structure, which DFT may not use (8 atoms): 14 s on 4 vCPUs (AMD EPYC).", "r²SCAN+rVV10 single point (8 atoms, 4×4×4 k-mesh, spin-polarised): 41 s on 4 vCPUs (AMD EPYC).", "r²SCAN+rVV10 single point, 2 runs (8 atoms): 12 s (6×6×6 k-mesh) and 14 s (4×4×4 k-mesh, spin-polarised) on 16 vCPUs (AMD EPYC).", "r²SCAN+rVV10 relaxation (8 atoms, 4×4×4 k-mesh, 11 steps): 23 s on 16 vCPUs (AMD EPYC).", "r²SCAN+rVV10 relaxation (8 atoms, 3×3×3 k-mesh, 10 steps): 45 s on 4 vCPUs (AMD EPYC).", "r²SCAN+rVV10 single point with band energies (8 atoms, 4×4×4 k-mesh, bands at 228 k-points): 18 s on 16 vCPUs (AMD EPYC).", "r²SCAN+rVV10 single point with band energies (8 atoms, 4×4×4 k-mesh, bands at 23 k-points): 29 s on 4 vCPUs (AMD EPYC).", "Together these used 26 vCPU-minutes."]}}